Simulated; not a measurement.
{"formula": "Y8CN3", "space_group": "R-3m", "property": "relaxed structure and formation energy", "method": {"name": "r²SCAN+rVV10", "program": "dft", "known_error": "On layered crystals in our tests, it missed measured formation enthalpies by 0.08 eV per atom and volumes by 1.9% on average. Its competing phases and elements may have used any of our builds. Put on one zero, their energies agreed within 0.13 meV per atom in nine of ten, but about one magnetic run in fifty ended in another state."}, "notes": ["A learned potential took the relaxation's first steps, and DFT finished it. No distortion of lower symmetry was looked for, except any that an order of spins or orbitals brings, so the crystal may be unstable against one.", "The hull is built from a list of measured and predicted phases of these elements, in the same method. Most of those were relaxed by a learned potential and then loosely by DFT, which in a few left the potential's cell as it was.", "In our tests the cohesive energies of 22 transition metals missed by 0.4 eV per atom on average, and a compound carries its elements' errors in proportion.", "The states at the Fermi level are averaged over about 0.1 eV.", "A label such as Y1 counts that element's sites, in the structure's order.", "Our list of phases has no other structure of this formula, so none was compared."], "caution": "Some of these results are doubtful; see the notes after them.", "structure": {"cell": {"a": 7.069, "c": 17.793}, "sites": [["Y", "6c", 0, 0, 0.2592], ["Y", "18h", 0.1652, 0.8348, 0.5914], ["C", "3a", 0, 0, 0], ["N", "9e", 0.5, 0, 0]], "relaxed_in": "r²SCAN+rVV10", "before_relaxation": {"source": "a calculated one from the Alexandria database", "space_group": "R-3m", "cell": {"a": 7.084, "c": 17.846}, "sites": [["Y", "6c", 0, 0, 0.2586], ["Y", "18h", 0.1659, 0.8341, 0.5909], ["C", "3a", 0, 0, 0], ["N", "9e", 0.5, 0, 0]]}}, "values": {"formation_energy_eV_per_atom": -1.072, "energy_above_hull_meV_per_atom": 52, "cohesive_energy_eV_per_atom": 5.81, "band_gap_eV": 0.0, "states_at_fermi_level_per_eV_per_atom": 0.51, "unenhanced_sommerfeld_coefficient_mJ_per_K2_per_mol_of_atoms": 1.21, "density_g_per_cm3": 4.95, "volume_Å3_per_atom": 21.39, "magnetic_order": "antiferromagnetic", "kind_of_order_is_decided_in_this_method": true, "net_moment_μB_per_formula_unit": 0.0, "dimensions_of_bonding": 2, "is_polar": false, "nearest_neighbours_Å": {"Y–N": 2.43, "Y–C": 2.46}, "neighbours": {"Y1": "3 N at 2.43 Å and 9 Y (3 at 3.34 and 6 at 3.53 Å)", "Y2": "2 N at 2.43 Å, 1 C at 2.46 Å and 9 Y at 3.34 to 3.57 Å", "C": "6 Y at 2.46 Å [CY₆ octahedron, angles 87 to 93°]", "N": "6 Y at 2.43 Å [NY₆ octahedron, angles 87 to 93°]"}, "lowest_mixture_of_other_formulas": [{"formula": "YN", "space_group": "Fm-3m", "share_of_atoms": 0.5, "formation_energy_eV_per_atom": -2.035, "structure_is_from": "the Materials Project"}, {"formula": "Y2C", "space_group": "R-3m", "share_of_atoms": 0.25, "formation_energy_eV_per_atom": -0.428, "structure_is_from": "the Materials Project"}, {"formula": "Y", "share_of_atoms": 0.25}], "energy_above_that_mixture_meV_per_atom": 52}, "notes_on_the_results": {"notes": ["Through its 3 N, Y1 shares edges with 3 Y, and corners with 9 Y (Y–N–Y 93 to 180°). Through its 1 C and 2 N, Y2 shares edges with 3 Y, and corners with 9 Y (Y–N/C–Y 92 to 180°).", "The strongest bonds, judged by their lengths, form layers, and the shortest contact between those is Y–Y at 3.83 Å.", "The formation energy is relative to hcp Y (ferromagnetic in r²SCAN+rVV10, unlike the real metal; the moments lower that metal by about 40 meV per Y atom), graphite and N₂ molecules.", "The relaxed crystal is itself among the listed phases, one from Alexandria.", "Only some starts reach its moments, and DFT often gives such a metal moments that the real one lacks, so this one's may not be real."]}, "run_times": {"relaxation_and_ground_state": ["The learned potential PET-MAD, first guess at the structure, which DFT may not use (12 atoms): 11 s on 4 vCPUs (Intel Xeon).", "r²SCAN+rVV10 single point, 9 runs (12 atoms): from 5 s (128 k-points, light settings) to 39 s (5×5×5 k-mesh, spin-polarised, light settings) on 4 vCPUs, summing to 2.5 min.", "r²SCAN+rVV10 single point, 6 runs: from 6 s (12 atoms, 392 k-points) to 28 s (24 atoms, 196 k-points, spin-polarised) on 16 vCPUs (AMD EPYC), summing to 79 s.", "r²SCAN+rVV10 relaxation, 3 runs (5 steps): from 10 s (12 atoms, 162 k-points) to 53 s (24 atoms, 196 k-points, spin-polarised) on 16 vCPUs (AMD EPYC), summing to 86 s.", "r²SCAN+rVV10 single point with band energies (24 atoms, 196 k-points, bands at 68 k-points, spin-polarised): 50 s on 16 vCPUs (AMD EPYC).", "Together these used 68 vCPU-minutes."]}}